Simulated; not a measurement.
{"formula": "BaAu12Ga6", "space_group": "R-3m", "property": "Bader charges", "method": {"name": "r²SCAN, with Bader's analysis of the density", "program": "our DFT code", "known_error": "In our tests on over 100 crystals, our DFT code's and VASP's mean charges of an element differed by 0.01 e in the median, and by about 0.3 e at most, in perchlorates, where our DFT code's match a calculation with all the electrons."}, "notes": ["Sites are numbered by element in the order of the structure's list, and are given only where an element's atoms differ by 0.05 e or more.", "A Bader charge is not an oxidation state: in a salt it's usually smaller, and in an alloy it also counts how the atoms share the space.", "Our own script averages the atoms' charges, and gives any maximum of the density on a bond between two like atoms of a non-metal or metalloid to those atoms.", "Electrons between the atoms, as in an electride, count as an atom's unless the density has a maximum there.", "The values leave out spin–orbit coupling."], "structure": {"cell": {"a": 11.678, "c": 9.371}, "sites": [["Ba", "3a", 0, 0, 0], ["Au", "18g", 0.3802, 0, 0.5], ["Au", "18h", 0.0843, 0.9157, 0.3112], ["Ga", "18h", 0.1408, 0.8592, 0.5935]], "relaxed_in": "r²SCAN", "starting_structure": "a calculated one from the Alexandria database"}, "values": {"mean_charges_e": {"Ba": 1.41, "Au": -0.46, "Ga": 0.69}, "charges_of_unlike_sites_e": {"Au1": -0.53, "Au2": -0.39}, "mean_basin_volumes_Å3": {"Ba": 26.4, "Au": 21.9, "Ga": 13.2}}, "ground_state": {"method": "r²SCAN", "program": "our DFT code", "energy_above_hull_meV_per_atom": 79, "magnetic_order": "none"}, "run_times": {"this_property": ["Our DFT code, r²SCAN single point with Bader charges (19 atoms, 275 k-points): 32 s on 16 vCPUs (Intel Xeon)."]}}